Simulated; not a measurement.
{"step": "SiI2OH* → SiI2* + OH*", "face": "tetragonal WSi₂(112)", "about": "Part of a network of reactions for the thermal atomic layer deposition of WSi2 on itself. The slab was cut from the crystal at rev-vdW-DF2's lattice (a = 3.226, c = 7.858 Å), and is 8.4 Å thick, with its lowest 57% of atoms held and Si outermost. In rev-vdW-DF2 it had the lowest surface energy of 19 endings of 9 low-index faces that aren't polar, each in its smallest cell, at chemical potentials midway between those of the film's equilibria with its two neighbouring solids. In rev-vdW-DF2's tests of this slab with Cl, CO and an adatom, a finer k-mesh than the energies' moved an energy of adsorption by up to 0.005 eV (0.3%), a wider cell (where the site was the same) by 0.04 eV (2.4%), and more held layers by 0.09 eV (5.5%), where the percentages are of those energies' mean size. Its outer atoms shift off their symmetric places, in patterns that lie within 0.02 eV a cell of one another. The film is taken to be this form of the crystal, though it may grow in another, or be amorphous.", "method": "Plane-wave PAW DFT in our DFT code. rev-vdW-DF2 made the structures and vibrations, from starts that learned potentials proposed, and r²SCAN+rVV10, optB88-vdW and RPBE are single points on those structures. optB88-vdW is close kin to rev-vdW-DF2, so their agreement shows little, and RPBE has no dispersion, so it binds large fragments too weakly. A star marks what is adsorbed. Each fragment is alone in its cell on a clean face, where a film that grows is crowded and rough. Energies are electronic, with no zero-point energy unless they say so. The slab is W24Si60, with its lowest 48 atoms held, in a cell of 1.24 nm² by 25 Å, with a dipole correction. Its k-mesh is 2×2 shifted for structures and 3×3 for energies, which are extrapolated from a Gaussian smearing of 0.2 eV. Each energy had a search for lower electronic states. rev-vdW-DF2's also tested for a magnet, and the other methods have spin only where it found one. Wavenumbers are with the slab held still, so by the reduced mass the stretch of a bond to one of its atoms is too low, by up to about half where that atom is much the lighter. Reactants and products are each at their lowest found, and apart, from runs that aren't among those timed here. Atoms count as bonded within 1.22 times the sum of their covalent radii plus 0.1 Å, and hollows of different stacking aren't told apart.", "search": "The learned potential PET-MAD began 18 scans and 40 guesses with the bonds half made, and refined the lowest, which it also tried at 24 other places. Another learned potential climbed from 32 copies of the lowest tops. DFT tried 2 of the lowest paths, and a lower one may exist. Moves between sites and conformers are taken to be faster than the step. One calculator jumped between all these structures, which is the likely cause of any warning on its trajectory's energy.", "known_errors": ["Against 15 barriers of small molecules on Ru, Rh, Ir and NiAl, derived from measurements (three are those of functionals that match molecular beams, one of them RPBE), the mean absolute error was 0.41 eV (46% of the mean size) in rev-vdW-DF2, 0.50 (55%) in r²SCAN+rVV10, 0.35 (39%) in optB88-vdW and 0.16 (18%) in RPBE. On average rev-vdW-DF2 put the 7 from the gas 0.56 eV (77%) too low, the 5 splittings on the surface 0.29 eV (31%) too low and the 3 recombinations 0.28 eV (22%) too high. In rev-vdW-DF2, 29 differences between them of over 0.2 eV (0.87 on average) were 58% off, and 86% had the right sign. So rev-vdW-DF2 missed our pass mark (0.2 eV and 25%, with differences under 50% off and 85% right in sign). RPBE met it. Trends between faces are barely tested. No measured case had a halogen, a precursor or a large ligand, or was on Mo or a silicide.", "A random 162 steps were searched again on PET-MAD alone, about three times as hard and from another seed. In rev-vdW-DF2 its top was over 0.1 eV lower (about 14% of a typical barrier) in 24, and that much higher in 11. Only 10 of the lower ones were converged saddles that lead to the products, and those were at most 0.5 eV lower.", "As a test of the program alone, VASP made r²SCAN+rVV10 single points on the same structures for 1099 steps of smaller fragments without spin. Its barriers differed from our DFT code's by a mean 0.004 eV (0.6% of their mean size), and by at most 0.03."], "outcome": "On the lowest proposed path DFT found no saddle, and its start relaxed straight to the products. The top is no stationary point: DFT relaxed it with its reacting coordinates held where PET-MAD's path was highest, and with springs on any other bond within the adsorbate that was about to part.", "top_above_the_reactants_eV": {"rev-vdW-DF2": 0.02, "r²SCAN+rVV10": 0.08, "optB88-vdW": -0.02, "RPBE": 0.08, "range": "0.10 eV, of values near zero (0.10 eV without RPBE)"}, "reaction_energy_eV": {"rev-vdW-DF2": -0.26, "r²SCAN+rVV10": -0.3, "optB88-vdW": -0.32, "RPBE": -0.36, "range": "0.10 eV, 32% of their mean size (0.06 eV without RPBE)", "signs": "agree"}, "rates": {"about": "By transition-state theory, at kT/h over the highest in free energy of the top and the two sides, with no tunnelling, diffusion or count of equivalent paths. Where two fragments meet, a constant is per site, and is to be multiplied by both coverages. The adsorbate's atoms vibrate harmonically on a rigid slab, with imaginary modes and those under 50 cm⁻¹ raised to that, which understates the entropy of what is loosely bound.", "°C": [200, 300, 400], "forward": {"rev-vdW-DF2_zero_point_change_to_the_top_eV": 0.0, "rev-vdW-DF2_prefactor_over_the_top_at_300_°C_per_s": "2.3e+12", "log10_rate_constant_per_s": {"rev-vdW-DF2": [12.1, 12.1, 12.2], "r²SCAN+rVV10": [11.5, 11.7, 11.8], "optB88-vdW": [12.5, 12.5, 12.5], "RPBE": [11.5, 11.6, 11.7], "range": [1.0, 0.9, 0.8], "range_without_RPBE": [1.0, 0.8, 0.7]}}, "backward": {"rev-vdW-DF2_zero_point_change_to_the_top_eV": -0.01, "rev-vdW-DF2_prefactor_over_the_top_at_300_°C_per_s": "2.2e+12", "log10_rate_constant_per_s": {"rev-vdW-DF2": [9.5, 10.0, 10.4], "r²SCAN+rVV10": [8.5, 9.2, 9.7], "optB88-vdW": [9.3, 9.8, 10.2], "RPBE": [7.8, 8.6, 9.2], "range": [1.7, 1.4, 1.2], "range_without_RPBE": [1.0, 0.8, 0.7]}}}, "in_rev-vdW-DF2": {"apart": {"SiI2OH*": "Si to 2 Si and 1 W; I to 1 Si (×2)", "SiI2*": "Si to 1 Si and 1 W", "OH*": "O to 1 Si"}, "along_the_path": {"top": {"eV_against_the_top_on_the_structures_mesh": 0.0, "parting_O1–Si3_Å": 2.07, "bonded": "O to 1 Si; Si to 1 Si and 1 W"}, "after": {"eV_against_the_top_on_the_structures_mesh": -0.25, "parting_O1–Si3_Å": 2.94, "bonded": "O to 1 Si; Si to 1 Si and 1 W"}}, "at_the_top": {"bonds_to_the_slab_Å": {"O1–Si(s)": [1.77], "Si3–Si(s)": [2.45], "Si3–W(s)": [2.53]}, "own_bonds_Å": {"O1–H2": 0.98, "O1–Si3": 2.07, "Si3–I4": 2.51, "Si3–I5": 2.54}, "bader_charge_e": -0.65, "bader_charges_e": {"O1": -1.43, "H2": 0.58, "Si3": 1.08, "I4": -0.44, "I5": -0.45}, "work_function_eV": {"clean": 4.63, "with_it": 4.7}, "d_band_centre_of_the_bonded_atoms_when_clean_eV": -0.31, "largest_move_of_a_slab_atom_Å": 0.24, "wavenumbers_cm-1": "23 30 39 54 67 75 111 191 220 304 366 375 537 864 3601", "structure_Å": "O1 0.00 0.00 1.69; H2 0.58 -0.08 2.47; Si3 -1.42 -1.47 1.35; I4 -3.10 -0.32 2.82; I5 -0.11 -3.08 2.81; Si(s) 0.65 0.15 0.05; W(s) -1.25 -1.28 -1.17; Si(s) -2.83 -3.10 0.18"}}, "doubts": ["Some of these results are doubtful; see the notes after them."], "notes_on_the_results": {"doubts": ["SiI2* has a pose 0.14 eV lower in rev-vdW-DF2 that counts as broken, though its I–Si distance is only 3.29 Å, so its energy depends on where a bond is taken to end."]}, "run_times": ["a search for a fragment's poses with the learned potential PET-MAD (89 atoms): 492 s on 16 vCPUs (Intel Xeon).", "a search for a step's saddles with the learned potential PET-MAD (89 atoms): 835 s on 16 vCPUs (Intel Xeon).", "rev-vdW-DF2 search for a saddle and its ends in our DFT code, with the learned potential PET-MAD choosing the steps, 2 runs (89 atoms): 141 to 1,547 s each on 16 vCPUs (AMD EPYC, Intel Xeon).", "rev-vdW-DF2 relaxation of a slab in our DFT code (84 atoms): 26 s on 16 vCPUs (AMD EPYC).", "rev-vdW-DF2 single point on a slab in our DFT code, with a search for lower electronic states, 3 runs (84 to 89 atoms): 16 to 199 s each on 16 vCPUs (AMD EPYC).", "r²SCAN+rVV10 single point on a slab in our DFT code, with a search for lower electronic states, 2 runs (84 to 89 atoms): 82 to 106 s each on 16 vCPUs (AMD EPYC).", "optB88-vdW single point on a slab in our DFT code, with a search for lower electronic states, 2 runs (84 to 89 atoms): 29 to 34 s each on 16 vCPUs (AMD EPYC).", "RPBE single point on a slab in our DFT code, with a search for lower electronic states, 2 runs (84 to 89 atoms): 19 to 80 s each on 16 vCPUs (AMD EPYC).", "searches for saddles and their ends with a learned potential, and not DFT (89 atoms): 27 s on one shared H100.", "rev-vdW-DF2 force constants of an adsorbate by finite differences in our DFT code (89 atoms): 711 s on 16 vCPUs (Intel Xeon)."]}